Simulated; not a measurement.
{"formula": "BaZn2As2", "space_group": "Pnma", "property": "point defect", "of": {"defect": "interstitial Zn"}, "method": {"name": "r²SCAN supercell at one k-point, searched from several starting structures in PBEsol, corrected for its size, and set against HSE06's band edges", "program": "VASP 6.6.1, with our DFT code for the band edges and the permittivity, and pydefect 0.10.1 for the correction", "known_error": "This sort of defect wasn't checked systematically, but donors' levels deeper than 0.1 eV were 0.4 eV from measured ones on average, and anion vacancies' 0.6 eV; formation energies were 0.5 eV off for Schottky and Frenkel pairs, nearly all in halides, and a like calculation of neutral oxygen vacancies was 0.8 eV off."}, "notes": ["Each charge's spin was chosen at a k-point that splits degenerate levels, and in PBEsol unless another came close there, so a higher one may be the true one. Only its likeliest places were calculated, so a lower one may have been missed. Only the nearest neighbours are listed, so longer bonds may be left out."], "caution": "Some of these results are doubtful; see the notes after them.", "values": {"host_band_gap_eV": 0.78, "stable_charges": [2, 1, 0], "further_charges_may_be_stable": true, "transition_levels": [{"charges": "+2/+1", "above_valence_band_eV": 0.48, "below_conduction_band_eV": 0.3}, {"charges": "+1/0", "above_valence_band_eV": null, "below_conduction_band_eV": null}], "formation_energy_with_fermi_level_at_valence_band_top_eV": {"+2": 1.21, "+1": 1.68, "0": null}, "formation_energy_with_fermi_level_in_mid_gap_eV": 1.99, "growth_for_these_energies": {"favours_the_defect": "most", "chemical_potentials_from_elements_at_0_K_eV": {"Zn": 0.0}, "in_equilibrium_with": ["elemental Zn"]}, "opposite_growth": {"chemical_potentials_from_elements_at_0_K_eV": {"Zn": -0.63}, "in_equilibrium_with": ["solid BaAs₂ from the Materials Project"], "adds_to_formation_energy_eV": 0.63}, "unpaired_electrons": {"+2": 0, "+1": 1}, "capture_of_a_carrier": {"charge_before": 1, "captures": "hole", "zero_phonon_line_eV": 0.48, "relaxation_energy_eV": 0.28, "mean_phonon_energy_meV": 18, "huang_rhys_factor": 15.7, "classical_barrier_to_nonradiative_capture_eV": 0.03, "emission_peak_if_radiative_eV": null, "emission_width_at_300_K_eV": null}}, "structure": {"cell": {"a": 10.032, "b": 4.246, "c": 10.874}, "sites": [["Ba", "4c", 0.247, 0.25, 0.3262], ["Zn", "4c", 0.048, 0.25, 0.6172], ["Zn", "4c", 0.099, 0.25, 0.0505], ["As", "4c", 0.3504, 0.25, 0.0399], ["As", "4c", 0.4788, 0.25, 0.6595]], "relaxed_in": "r²SCAN", "starting_structure": "a measured one from the Crystallography Open Database"}, "ground_state": {"method": "r²SCAN", "program": "our DFT code", "energy_above_hull_meV_per_atom": 0, "magnetic_order": "none"}, "notes_on_the_results": {"notes": ["Charges from +2 to −2 were calculated, in a supercell of 60 atoms whose images lie 10.0 Å apart. There, at one mean-value k-point, away from Γ, VASP relaxed eleven defect structures with PBEsol, and then, with r²SCAN, the best at each charge that the defect held. A relaxation stops, often at its first step in the second functional, once it is predicted to gain under 4 meV more in the first or 8 meV in the second, and that gain is counted. One that runs out of steps may have up to 50 meV left. The size correction (after Kumagai and Oba) uses a static permittivity of 19 to 24 by axis, from our DFT code's perturbation theory with r²SCAN. That functional gives this crystal a direct gap of only 0.54 eV, so the permittivity is a rough one, from a coarse k-mesh that avoids the points of high symmetry.", "Aligned by the mean electrostatic potential, HSE06's valence-band top lies 0.17 eV below r²SCAN's, and its conduction-band bottom 0.10 eV above r²SCAN's, whose gap is 0.51 eV with the supercell's settings. Unless it is said below, a deep level stays put while those edges move, so its depth changes by that edge's shift.", "The level (+1/0) isn't given: a further electron may well be held like the one before it, but this method can't show how deeply. It isn't known whether the defect can turn negative.", "At a charge of +2, it has 3 As at 2.36 to 2.48 Å and 3 Zn at 2.47 to 2.77 Å. At a charge of +1, with one unpaired electron, it has 3 As at 2.38 to 2.57 Å and 3 Zn at 2.41 to 2.78 Å.", "At a charge of +1 the defect can capture a hole from the valence-band top, which frees 0.48 eV. The atoms then move, by 3.2 amu^½ Å in mass-weighted distance, and give 0.28 eV to phonons, so the emission peaks at 0.19 eV. Of that relaxation, 0.06 eV is the correction for the cell's size, mostly for the ions' polarisation beyond it. The motion and its forces are only those within the cell. By the forces that set off that motion, the phonons' mean energy is 18 meV, and so the Huang–Rhys factor is 16. That makes the band 0.17 eV wide at half its height in the cold, and 0.29 eV at 300 K. The two states' parabolas cross 0.03 eV up, which is the classical barrier to capture without light. Any error in HSE06's gap passes into these energies. Stiff modes rule the phonons' mean energy, so the Huang–Rhys factor is a lower bound. By these energies so much of what the capture frees goes to phonons that it would hardly give light, so its peak and width are only for information. In our tests in GaN, this method's emission peaks were 0.15 to 0.9 eV too low.", "These further numbers aren't settled. By r²SCAN's own states, at +2, +1, 0 and −2, (+1/0) lies 0.32 eV inside the conduction band. A carrier in a wide orbital is counted from its band edge there, and moves with it from r²SCAN to HSE06. The energy of so spread an electron depends on the cell. At its one k-point, the perfect crystal's lowest empty level lies 0.50 eV above the conduction-band bottom.", "These numbers aren't settled, and are only for information. With the Fermi level at the valence-band top, the formation energy came out at 2.45 eV or less at a charge of 0. A bound isn't a run's energy, but that of the next charge with a weakly bound carrier added.", "With the Fermi level at the valence-band top, the formation energy is 5.57 eV at a charge of −2. By these runs that charge is never stable, and in a larger cell the defect may not keep it.", "The remaining notes are on the crystal's structure and ground state.", "Learned potentials relaxed some other structures of this formula and put them higher, and DFT didn't calculate them, so one may still be lower.", "At its size, the gap in r²SCAN is typically 20 to 40% too narrow, by our tests, and can be under half the real one."]}, "run_times": {"this_property": ["Our DFT code, r²SCAN single point (20 atoms, 24 k-points): 17 s on 4 vCPUs (Intel Xeon 6975P-C).", "Our DFT code, HSE06 single point (20 atoms, 32 k-points): 1.8 min on 32 vCPUs (AMD EPYC).", "Our DFT code, r²SCAN single point with band energies (20 atoms, 63 k-points, bands at 4 k-points): 18 s on 4 vCPUs (AMD EPYC 9R45).", "Our DFT code, r²SCAN DFPT permittivity and Born charges with their ground state (20 atoms, 20 k-points): 46 s on one H100 GPU.", "Our DFT code, r²SCAN DFPT Γ-point phonons with their ground state (20 atoms, 20 k-points): 24 min on 16 vCPUs (AMD EPYC).", "pydefect, finite-size charge corrections, 13 runs: 2 to 3 s each on 4 vCPUs, summing to 27 s.", "Its runs, timed or not, include those on the perfect crystal, and any on an element, but not those behind its hull of competing phases."]}}